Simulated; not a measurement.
{"reaction": "TeH(SiH3) → TeH + SiH3", "what": "Loss of SiH3 from hydrido(silyl)tellurium as a radical, in the gas", "ligands": {"SiH3": "silyl"}, "about": "Each species is calculated as one uncharged molecule in vacuum, in its lowest form found, whatever its form in a real solid, liquid or vapour. Molecules are chosen to fill series, and some have never been made.", "series": ["Loss of SiH3 from MH(SiH3) as a radical, in the gas", "Loss of X from TeHX as a radical, in the gas", "Loss of SiH3 from Te(SiH3)Z as a radical, in the gas"], "method": {"program": "The DFT code, in Gaussian basis sets, with all electrons and scalar relativity (X2C).", "structures": "Shapes, conformers and spins were searched with the learned potential OrbMol-v2. The lowest few of each spin were then relaxed in PBE0-D3(BJ), which also gave the harmonic vibrations. That used x2c-TZVPPall on C and H, and the energies' basis on other atoms.", "energies": "Single points on those structures, each with a search for lower electronic states, in x2c-TZVPPall (quadruple zeta from K on) with added diffuse functions, and with no counterpoise correction. Open shells are unrestricted, and so is a singlet where that lowers it. Each species has the spin that is lowest in ωB97M-V, which is the main method. ωB97M(2) is a double hybrid.", "CCSD(T)": "On restricted Hartree–Fock orbitals, in x2c-TZVPPall, plus MP2's change on going to x2c-QZVPPall with added diffuse functions. Hf to Hg instead have cc-pwCVTZ-PP and cc-pwCVQZ-PP, with core potentials. The valence is correlated, with any shells just under it, and the rest is frozen. It isn't extrapolated to a complete basis.", "thermal_terms": "An ideal gas at 1 bar, of rigid rotors with PBE0-D3(BJ)'s unscaled harmonic vibrations. The entropy of modes under about 100 cm⁻¹ is damped by Grimme's formula. Only one conformer counts, so entropies and free energies of floppy molecules are rough. All the methods share these terms, and the spin–orbit shift.", "charges_and_bond_orders": "Intrinsic charges and spin populations come from the DFT code's own form of intrinsic atomic orbitals, and bond orders are Wiberg–Mayer indices in similar orbitals.", "spin_orbit_coupling": "Its shift is that of self-consistent two-component PBE0, in a triple-zeta basis with spin–orbit core potentials on heavy atoms. A light degenerate radical has its first-order lowering instead, and a free F, Cl or Br atom has its hydride's shift plus that lowering (an atom's from the DFT code's built-in PBE atom)."}, "check_against_measurements": "On 36 measured main-group bond enthalpies (nearly all to H, halogens or alkyls, and none of them to Ga or In), ωB97M-V is off by a mean of 10 kJ/mol (3.1%), and passes the marks that were set beforehand. Its changes between like molecules are 18% off, and 40 of the 40 clear ones have the right sign. The other methods' mean errors are PBE0-D3(BJ) 4.7% on 39, r²SCAN-D4 5.4% on 39, ωB97M(2) 3.3%, CCSD(T) 3.3% on 38. Cases that the two ωB97M functionals were probably fitted to don't count for those.", "check_of_the_search": "Of 139 random reactions that were searched again, with 2.5 times the effort and other random starts, 0 of 263 species and 2 of 32 saddles came out over 4 kJ/mol lower. The largest fall in a barrier was 41 kJ/mol (13%). The reaction enthalpies moved by a mean of 0.1 kJ/mol (0.04%). That leaves out 1 whose repeat hadn't ended.", "doubts": ["TeH has a degenerate ground state, whose spin–orbit lowering (about 22 kJ/mol to first order) is treated only roughly, and may be missed in part or wholly. Every method shares that error."], "products_less_reactants": {"enthalpy_at_298_K_kJ_per_mol": {"ωB97M-V": 258.0, "PBE0-D3(BJ)": 258.1, "r²SCAN-D4": 247.5, "ωB97M(2)": 264.7, "CCSD(T)": 258.9}, "agreement": "The 5 values agree on its sign. They span 17 kJ/mol, or 7% of ωB97M-V's.", "its_parts_kJ_per_mol": {"ωB97M-V electronic energy": 292.1, "spin–orbit shift": -24.8, "PBE0-D3(BJ) zero-point energy": -13.8, "heating to 298 K": 4.5}, "PBE0-D3(BJ)_entropy_at_298_K_J_per_mol_K": 132, "ωB97M-V_Gibbs_energy_at_1_bar_kJ_per_mol": {"298 K": 219, "500 K": 192, "700 K": 166}, "D3(BJ)_dispersion's_part_of_PBE0's_value_kJ_per_mol": 6.5}, "the_broken_bond_in_PBE0-D3(BJ)": {"ligand": "SiH3", "distances_Å": {"Te–Si": 2.495}, "bond_order": 1.04, "relaxed_force_constant_N_per_m": 167, "ligand's_intrinsic_charge_e": 0.09, "ligand's_Bader_charge_e": 0.45, "electronic_energy_to_part_the_unrelaxed_fragments_kJ_per_mol": 292, "their_relaxation_afterwards_kJ_per_mol": {"the rest": 0, "the ligand": -1}}, "ceilings_on_the_rate": {"method": "A rough ceiling, as no path was searched: the equilibrium constant, times the rate at which the two products would rejoin if every collision of hard spheres 5 Å across did so, and at most kT/h. A barrier to rejoining, a change of spin or the need to line up makes the real rate lower, perhaps by powers of ten. It's the forward rate alone, in the high-pressure limit, so a small molecule at a reactor's pressure can be far slower, and a surface far faster. The rates aren't checked against measurements, and an error of 10 kJ/mol changes one 8-fold at 300 °C. The methods share their entropies, whose error can be tenfold too, and isn't in the spread.", "200 °C": {"log10_of_the_rate_per_s": {"ωB97M-V": -11.7, "PBE0-D3(BJ)": -11.7, "r²SCAN-D4": -10.5, "ωB97M(2)": -12.4, "CCSD(T)": -11.8}, "spread_across_methods_in_powers_of_ten": 1.9, "in_ωB97M-V": {"set_by": "the products' parting", "ΔH_kJ_per_mol": 258, "log10_of_the_prefactor_of_exp(−ΔH/RT)_per_s": 16.8}}, "300 °C": {"log10_of_the_rate_per_s": {"ωB97M-V": -6.8, "PBE0-D3(BJ)": -6.8, "r²SCAN-D4": -5.8, "ωB97M(2)": -7.4, "CCSD(T)": -6.8}, "spread_across_methods_in_powers_of_ten": 1.6, "in_ωB97M-V": {"set_by": "the products' parting", "ΔH_kJ_per_mol": 257, "log10_of_the_prefactor_of_exp(−ΔH/RT)_per_s": 16.7}}, "400 °C": {"log10_of_the_rate_per_s": {"ωB97M-V": -3.3, "PBE0-D3(BJ)": -3.3, "r²SCAN-D4": -2.5, "ωB97M(2)": -3.8, "CCSD(T)": -3.4}, "spread_across_methods_in_powers_of_ten": 1.3, "in_ωB97M-V": {"set_by": "the products' parting", "ΔH_kJ_per_mol": 256, "log10_of_the_prefactor_of_exp(−ΔH/RT)_per_s": 16.6}}}, "species": [{"species": "TeH(SiH3)", "name": "hydrido(silyl)tellurium", "formula": "H4SiTe", "spin": "singlet", "starts_relaxed": {"by the learned potential": 24, "by DFT, until clearly higher": 3}, "in_PBE0-D3(BJ)": {"bonds_to_the_centre": [{"ligand": "H", "count": 1, "distances_Å": {"Te–H": 1.658}, "bond_order": 0.99, "relaxed_force_constant_N_per_m": 272, "ligand's_intrinsic_charge_e": -0.01}, {"ligand": "SiH3", "count": 1, "distances_Å": {"Te–Si": 2.495}, "bond_order": 1.04, "relaxed_force_constant_N_per_m": 167, "ligand's_intrinsic_charge_e": 0.09}], "angles_degrees": {"H–Te–Si": [92]}, "centre's_charge_e": {"intrinsic": -0.08, "Bader": -0.24}, "dipole_moment_D": 0.57, "highest_filled_level_eV": -6.57, "orbital_gap_eV": 5.69, "zero_point_energy_kJ_per_mol": 82.1, "entropy_at_298_K_J_per_mol_K": 298, "strongest_harmonic_infrared_bands_[cm⁻¹,km/mol]": [[882, 342], [926, 40], [950, 48], [2220, 76], [2237, 149]], "atoms_Å": "Te 0.000 0.000 0.000; H -1.066 -0.266 1.242; Si -1.242 2.035 -0.734; H -2.633 1.707 -1.131; H -1.267 3.067 0.331; H -0.490 2.541 -1.908"}}, {"species": "TeH", "name": "tellurium monohydride", "formula": "HTe", "spin": "doublet", "⟨S²⟩_in_ωB97M-V": 0.753, "starts_relaxed": {"by the learned potential": 8, "by DFT, until clearly higher": 1}, "in_PBE0-D3(BJ)": {"bonds_to_the_centre": [{"ligand": "H", "count": 1, "distances_Å": {"Te–H": 1.659}, "bond_order": 1.0, "relaxed_force_constant_N_per_m": 273, "ligand's_intrinsic_charge_e": 0.0}], "centre's_charge_e": {"intrinsic": 0.0, "Bader": 0.21}, "centre's_intrinsic_spin_population": 1.03, "dipole_moment_D": 0.15, "highest_filled_level_eV": -6.45, "orbital_gap_eV": 2.22, "zero_point_energy_kJ_per_mol": 12.9, "entropy_at_298_K_J_per_mol_K": 213, "strongest_harmonic_infrared_bands_[cm⁻¹,km/mol]": [[2153, 36]], "atoms_Å": "Te 0.000 0.000 0.000; H -0.089 0.366 1.616"}}, {"species": "SiH3", "name": "silyl radical", "formula": "H3Si", "smiles": "[SiH3]", "spin": "doublet", "⟨S²⟩_in_ωB97M-V": 0.751}], "run_times": ["search over shapes, conformers and spins, with the learned potential OrbMol-v2, 3 runs (2 to 6 atoms): 10 to 23 s each on 4 vCPUs (AMD EPYC).", "PBE0-D3(BJ) relaxations and vibrations, in the DFT code, 3 runs (2 to 6 atoms): 9 to 73 s each on 4 vCPUs (AMD EPYC).", "single points in four functionals, with PBE0's charges and bond orders, in the DFT code, 3 runs (2 to 6 atoms): 10 to 24 s each on 4 vCPUs (AMD EPYC).", "PBE0 single points without and with spin–orbit coupling, in the DFT code, 3 runs (2 to 6 atoms): 4 s each on 4 vCPUs (AMD EPYC).", "CCSD(T) in a triple-zeta basis, and MP2 in a quadruple-zeta one, in the DFT code (6 atoms): 14 s on 8 vCPUs (AMD EPYC).", "CCSD(T) in a triple-zeta basis, and MP2 in a quadruple-zeta one, in the DFT code, 2 runs (2 to 4 atoms): 4 to 5 s each on 4 vCPUs (AMD EPYC).", "PBE0-D3(BJ) single points of the two unrelaxed fragments, in the DFT code (2 atoms): 3 s on 4 vCPUs (AMD EPYC)."]}